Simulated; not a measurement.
{"formula": "MgSiP2", "space_group": "Pna2_1", "property": "refractive index and optical absorption", "method": {"name": "r²SCAN by independent particles, moved to HSE06's gap, without excitons, local fields, phonons or spin–orbit coupling", "program": "dft", "known_error": "In our tests on 54 crystals with direct gaps over 1.2 eV, it missed the refractive index measured below the gap by 3% on average, while Abbe numbers were about a quarter too high, and absorption near the edge was often only half the measured."}, "notes": ["The onsets share the error of HSE06's gap. In our tests on 150 semiconductors to which it gave 1 to 4 eV, HSE06 missed the measured gap by 0.3 eV on average, and was up to about 1 eV too narrow in ionic ones.", "The remaining notes are on the crystal's structure and ground state.", "The gap in r²SCAN is typically 20 to 30% too narrow, by our tests."], "values": {"refractive_index_at_long_wavelengths": 2.76, "electronic_permittivity": 7.61, "refractive_index_at_589_nm": 3.0, "refractive_index_at_589_nm_by_polarisation": {"along a": 3.02, "along b": 2.97, "along c": 3.02}, "birefringence_at_long_wavelengths": 0.034, "birefringence_at_589_nm": 0.054, "abbe_number": null, "onset_of_direct_absorption_at_1_per_μm_eV": 2.91, "onset_above_band_gap_eV": 0.37, "onset_of_direct_absorption_at_10_per_μm_eV": 3.28, "direct_absorption_at_589_nm_per_μm": 0, "efficiency_of_an_ideal_solar_cell_0.5_μm_thick_by_direct_absorption_percent": 5.1}, "measured": ["Measured on MgSiP2 (I-42d): electronic permittivity 7.423 (single crystal, in the basal plane, ellipsometry).", "Measured on MgSiP2 (I-42d): electronic permittivity 7.622 (single crystal, along c, ellipsometry)."], "structure": {"cell": {"a": 6.572, "b": 8.043, "c": 6.348}, "sites": [["Mg", "4a", 0.0886, 0.1206, 0], ["Si", "4a", 0.0696, 0.6261, 0.0039], ["P", "4a", 0.052, 0.6073, 0.3595], ["P", "4a", 0.1026, 0.1456, 0.3999]], "relaxed_in": "r²SCAN", "starting_structure": "a calculated one from the Alexandria database"}, "ground_state": {"method": "r²SCAN", "program": "dft", "energy_above_hull_meV_per_atom": 0, "magnetic_order": "none"}, "notes_on_the_results": {"notes": ["Every transition is moved up by 0.40 eV, which makes the least direct gap 2.67 eV, as in HSE06. The band gap in HSE06 is 2.54 eV, and without phonons nothing is absorbed between the two.", "The transition across r²SCAN's least direct gap, at Γ, is forbidden or nearly so: its Kane energy 2|p|²/m is under 0.01 eV. The first transition at that point whose mean Kane energy is 1 eV or more lies 1.18 eV higher.", "The polarisations' onsets lie close together: their spread, from where one reaches 1 per μm to where all do, is 0.06 eV.", "Up to 10 eV, the mean ε₂, smoothed, has a peak of 15 at 4.9 eV.", "The mean index rises by 0.2260 from 656 to 486 nm, for an Abbe number of 8.9, which doesn't count, since the crystal absorbs at or near those wavelengths.", "Sunlight (AM1.5G) offers 5.7 mA/cm² above the band gap of 2.54 eV, of which a film 500 nm thick on a mirror, with no reflection at its front, absorbs 2.5. With only the radiative loss of a perfect absorber with that gap, a film's efficiency would be 5.1%."]}, "run_times": {"this_property": ["HSE06 single point with band energies (16 atoms, 36 k-points, bands at 6 k-points): 67 s on 16 vCPUs (AMD EPYC).", "r²SCAN single point with independent-particle optics, 2 runs (16 atoms, 54 k-points): 16 s (1 k-point for the optics, 27 empty bands) and 2.6 min (64 empty bands) on 4 vCPUs (AMD EPYC).", "Together these used 29 vCPU-minutes."]}}